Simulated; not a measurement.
{"formula": "Cs2Mg2Te2Se", "space_group": "C2/m", "property": "electric field gradients and quadrupole couplings", "method": {"name": "r²SCAN+rVV10", "program": "dft", "known_error": "In our tests on 74 crystals, 83 quadrupole couplings of various elements lay typically 10% from the measured ones, and within 25% four times in five, though small ones can be far off."}, "notes": ["The gradients are for atoms at rest. Vzz is the tensor's principal value of largest size. A coupling is the size of eQVzz/h, for the isotope's tabulated quadrupole moment Q (Stone, IAEA, INDC(NDS)-0833, 2021).", "Spin–orbit coupling is left out, which can move the gradients at and beside Te. In our tests it moved some heavy elements' by next to nothing, and Bi's in Bi₂Se₃ by over half.", "The remaining notes are on the crystal's structure and ground state.", "The gap in r²SCAN+rVV10 is typically 20 to 30% too narrow, by our tests."], "structure": {"cell": {"a": 14.62, "b": 4.616, "c": 9.047, "beta": 121.39}, "sites": [["Cs", "4i", 0.4384, 0, 0.665], ["Mg", "4i", 0.187, 0, 0.0647], ["Te", "4i", 0.1933, 0, 0.7543], ["Se", "2a", 0, 0, 0]], "relaxed_in": "r²SCAN+rVV10", "starting_structure": "a calculated one from the Alexandria database"}, "values": {"sites": {"Cs": {"Vzz_1e21_V_per_m2": 5.94, "asymmetry": 0.67, "isotope": "133Cs", "quadrupole_coupling_size_MHz": 0.492, "highest_NQR_line_MHz": 0.101}, "Mg": {"Vzz_1e21_V_per_m2": -0.89, "asymmetry": 0.4, "Vzz_axis": "towards a neighbouring Se", "isotope": "25Mg", "quadrupole_coupling_size_MHz": 4.29, "highest_NQR_line_MHz": 1.25}, "Te": {"Vzz_1e21_V_per_m2": -9.04, "asymmetry": 0.43}, "Se": {"Vzz_1e21_V_per_m2": 12.4, "asymmetry": 0.33}}}, "ground_state": {"method": "r²SCAN+rVV10", "program": "dft", "energy_above_hull_meV_per_atom": 18, "magnetic_order": "none"}, "run_times": {"this_property": ["r²SCAN+rVV10 single point with electric field gradients (7 atoms, 144 k-points): 32 s on 4 vCPUs (Intel Xeon)."]}}